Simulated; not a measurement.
{"formula": "RbLiCdCl4", "space_group": "P2_1/m", "property": "spin–orbit splittings at the band edges", "method": {"name": "r²SCAN with spin–orbit coupling", "program": "dft", "known_error": "In our tests on 11 semiconductors with no atom heavier than tellurium, r²SCAN's split-off energies were typically 5% under the measured ones (in Carrier and Wei, arXiv:cond-mat/0403409), while its gaps are usually too narrow, and its spin splittings have had only one test against measurement (Sakano et al., arXiv:1205.3005)."}, "notes": ["The bands, and so the gap, were made self-consistent with spin–orbit coupling, with no atom moved.", "The crystal has an inversion, which with time reversal keeps every level twofold, so no band's spins are split.", "The remaining notes are on the crystal's structure and ground state.", "The gap of a halide in r²SCAN+rVV10 is typically 25 to 35% too narrow, by our tests."], "caution": "The crystal's structure or ground state is in some doubt; see the notes after the results.", "values": {"r²SCAN_gap_without_the_coupling_eV": 4.23, "r²SCAN_gap_with_the_coupling_eV": 4.22, "valence_top_at": "Γ", "conduction_bottom_at": "Γ", "valence_spin_splitting_meV": 0, "valence_spin_splitting_coefficient_α_eV_Å": 0, "conduction_spin_splitting_meV": 0, "conduction_spin_splitting_coefficient_α_eV_Å": 0}, "structure": {"cell": {"a": 6.268, "b": 6.814, "c": 8.3, "beta": 99.32}, "sites": [["Rb", "2e", 0.2085, 0.25, 0.0628], ["Li", "2e", 0.3568, 0.25, 0.6798], ["Cd", "2e", 0.8286, 0.25, 0.5568], ["Cl", "2e", 0.4425, 0.25, 0.4258], ["Cl", "2e", 0.6744, 0.25, 0.8585], ["Cl", "4f", 0.1046, -0.0024, 0.7031]], "relaxed_in": "r²SCAN+rVV10", "starting_structure": "a calculated one from the Alexandria database"}, "ground_state": {"method": "r²SCAN+rVV10", "program": "dft", "energy_above_hull_meV_per_atom": 67, "magnetic_order": "none"}, "notes_on_the_results": {"notes": ["Without the coupling, neither edge is a threefold level that lies clear of the other bands, so no split-off energy is given.", "The remaining notes are on the crystal's structure and ground state.", "The crystal's relaxation moved far from the starting structure."]}, "run_times": {"this_property": ["r²SCAN single point (14 atoms, 30 k-points): 13 s on 4 vCPUs (Intel Xeon).", "r²SCAN single point (14 atoms, 120 k-points): 5 s on 16 vCPUs (AMD EPYC).", "r²SCAN single point with band energies (14 atoms, 30 k-points, bands at 73 k-points): 10 s on 16 vCPUs (Intel Xeon).", "r²SCAN single point with band energies (14 atoms, 30 k-points, bands at 5 k-points): 12 s on 4 vCPUs (Intel Xeon).", "r²SCAN+SOC single point with band energies (14 atoms, 30 k-points, with a search for the band edges over many further k-points): 18 s on 16 vCPUs (Intel Xeon).", "Together these used 10 vCPU-minutes."]}}